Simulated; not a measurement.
{"formula": "Nb3Te", "space_group": "Pm-3n", "property": "electron–phonon coupling and superconductivity", "method": {"name": "Harmonic phonons and their coupling to the electrons by linear response in PBEsol, with spin–orbit coupling, and then the isotropic Eliashberg equations, with an assumed μ* of 0.13, the conventional value (arXiv:cond-mat/9604124), which we take at the phonons' root mean square energy", "program": "dft", "known_error": "In our tests on 11 heavy superconductors it gave 0.4 to 3.4 times the measured transition temperatures, and typically 0.8 times."}, "notes": ["The mesh of phonons stands for a supercell 16 Å wide. The electrons' smearing of 0.4 eV, with which the phonons were calculated, can hide a weak charge-density wave. For the sums over the Fermi surface, the phonons and their coupling were interpolated onto a much denser mesh.", "Our own script gets the gap at 0 K, which is Δ and not 2Δ, from the isotropic transition by Mitrović's fit, the coherence length from that gap, and the penetration depth from λ and the plasma energy, as means over directions for a crystal without defects.", "It's in PBEsol since the DFT code's linear response in r²SCAN doesn't take spin–orbit coupling.", "The remaining notes are on the crystal's structure and ground state.", "The measured crystal that matches it was made under high pressure, and may be only metastable at normal pressure."], "caution": "Some of these results are doubtful; see the notes after them.", "values": {"electron_phonon_coupling_lambda": 0.58, "lambda_by_the_element_that_moves": {"Nb": 0.44, "Te": 0.14}, "three_lowest_branches_share_of_lambda_percent": 14, "most_strongly_coupled_share_of_the_zone_that_gives_half_of_lambda_percent": 46, "superconducting_temperature_K": 2.9, "superconducting_temperature_at_other_mu_star_K": {"0.10": 4.4, "0.16": 1.8}, "superconducting_temperature_anisotropic_K": 3.0, "superconducting_temperature_by_mcmillans_formula_K": 3.1, "superconducting_temperature_by_allen_and_dynes_formula_K": 3.2, "superconducting_gap_meV": 0.45, "gap_spread_percent": 29, "london_penetration_depth_nm": 54, "coherence_length_nm": 150, "sommerfeld_coefficient_with_phonon_enhancement_mJ_per_K2_per_mol_of_formula_units": 8.1, "states_of_both_spins_at_fermi_level_per_eV_per_atom": 0.54, "plasma_energy_eV": 4.6, "root_mean_square_fermi_speed_1e6_m_per_s": 0.51, "coupling_weighted_logarithmic_mean_phonon_energy_meV": 19, "coupling_weighted_root_mean_square_phonon_energy_meV": 21, "lambda_times_mean_square_phonon_energy_meV2": 250, "phonon_energy_below_which_half_of_lambda_lies_meV": 20, "highest_phonon_energy_meV": 34}, "measured": ["Measured: superconducting temperature 2.5 K (A15)."], "structure": {"cell": {"a": 5.269}, "sites": [["Nb", "6c", 0.25, 0, 0.5], ["Te", "2a", 0, 0, 0]], "relaxed_in": "r²SCAN", "starting_structure": "a measured one from the Crystallography Open Database"}, "ground_state": {"method": "r²SCAN", "program": "dft", "energy_above_hull_meV_per_atom": 29, "magnetic_order": "none"}, "notes_on_the_results": {"notes": ["The values aren't for the structure given, but for the one to which it relaxes again in PBEsol without spin–orbit coupling, where its volume is 2.5% smaller.", "The anisotropic transition temperature is from equations that let the gap vary over the Fermi surface, and follow the density of states away from the Fermi level. At a quarter of that temperature, the middle 90% of the states at the Fermi level have gaps of 0.37 to 0.50 meV, a spread of 29% of their mean.", "With an eighth of the points on the mesh for the Fermi surface, λ comes out 3% lower, and the transition 0.4 K lower. The full mesh's density of states is within 3% of the converged one. The phonons' own mesh wasn't refined. The phonons were calculated directly at none of the wavevectors that would double the primitive cell, so an instability there could be missed."]}, "run_times": {"this_property": ["PBEsol single point, 2 runs (8 atoms): 5 s (54 k-points) and 9 s (686 k-points) on 4 vCPUs (AMD EPYC).", "PBEsol relaxation (8 atoms, 256 k-points, 5 steps): 9 s on 4 vCPUs (AMD EPYC).", "PBEsol+SOC DFPT electron–phonon coupling with its ground state, Boltzmann resistivity and Eliashberg equations (8 atoms, 6×6×6 k-mesh, 3×3×3 q-mesh, 16×16×16 fine k- and q-mesh): 13 h on 60 vCPUs (Intel Xeon).", "Together these used 799 vCPU-hours."]}}